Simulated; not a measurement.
{"formula": "IrPtZn2", "space_group": "P4/mmm", "property": "optical response and colour of a metal", "method": {"name": "r²SCAN", "program": "dft", "known_error": "In our tests on 21 metals, its reflectance near 633 nm missed the measured one by 4 percentage points in the median, but by 19 to 28 in copper, TiN and AuAl₂, and in an earlier test by 38 in VN."}, "notes": ["The spectrum is that of independent particles, without local fields or spin–orbit coupling. The free electrons' damping isn't calculated, but taken as 0.1 eV. The transitions between bands are smeared by 0.1 eV, and their lifetimes, which would smooth peaks and dips, are left out.", "A reflectance is a flat surface's at normal incidence, and the colour is that of its mirror reflection in daylight. They and ε are means over polarisations. The film is free-standing and has that mean ε, and the sunlight is AM1.5G. The sphere is far smaller than the wavelength, and a value for a range is a mean over photon energy.", "The lowest plasmon is taken as the first energy at which ε₁ rises through zero with an ε₂ under 2, or under 5 if that zero is sharp. The strongest peak of energy loss can lie far higher. Over 8 eV ε₁ often grazes zero, so the plasmon can be many eV wide, and another zero could have counted. Its energy hasn't been tested against measurement."], "values": {"unscreened_plasma_energy_of_free_electrons_eV": 6.18, "least_unscreened_plasma_energy_over_polarisations_eV": 5.78, "polarisation_of_plasmon_and_onset": "none, as they are those of the mean ε", "lowest_plasmon_eV": 19.57, "interband_onset_eV": null, "reflectance_percent": {"450 nm": 51, "550 nm": 58, "633 nm": 55, "650 nm": 56}, "permittivity_at_633_nm": {"ε1": -1.8, "ε2": 20}, "interband_ε2": {"0.5 eV": 26, "0.75 eV": 24, "1 eV": 22, "1.25 eV": 24, "1.5 eV": 20, "2 eV": 20, "3 eV": 13, "5 eV": 5.4}, "plasmonic_quality_−ε1/ε2_at_633_nm": 0.09, "colour_CIELAB": {"L*": 80, "a*": -2, "b*": 6, "C*": 6}, "sunlight_absorbed_by_an_opaque_piece_percent": 38, "daylight_through_a_10_nm_film_percent": 24, "width_of_hyperbolic_range_eV": 0.0, "absorption_of_a_small_sphere_in_water_um2_per_um3": {"400 to 700 nm": 17, "700 to 1350 nm": 5.9}, "mean_interband_ε2_from_800_to_2500_nm": 24}, "structure": {"cell": {"a": 4.208, "c": 3.111}, "sites": [["Ir", "1a", 0, 0, 0], ["Pt", "1c", 0.5, 0.5, 0], ["Zn", "2e", 0, 0.5, 0.5]], "relaxed_in": "r²SCAN", "starting_structure": "a calculated one from the Alexandria database"}, "ground_state": {"method": "r²SCAN", "program": "dft", "energy_above_hull_meV_per_atom": 14, "magnetic_order": "none"}, "notes_on_the_results": {"notes": ["The free electrons' plasma energy is 6.18 eV (6.4 across c and 5.8 along c). The mean ε₁ first rises through zero at 4.69 eV, but with an ε₂ of 6.4 that is too damped to count as a plasmon. The lowest zero that is sharp, or has little loss, is the plasmon at 19.57 eV.", "Up to 8 eV, the mean ε₂ of the transitions between bands has a local peak of 7.4 at 6.2 eV. It is already over 1 at 0.3 eV, the lowest energy that is looked at, so no onset is given. A clear window, in which it stays under 1 just above the plasmon, is looked for only where the plasmon lies under 5 eV.", "At 633 nm, depending on the polarisation, it reflects 54% across c and 58% along c, a contrast of 4 points.", "Between 0.5 and 5 eV, a small sphere of it in water absorbs with its most prominent peak at 4.93 eV, where its cross-section for each volume is 63 μm² per μm³ and ε is 0.24 + 5.8i for the polarisation that absorbs most. The sphere's plasmon needs ε₁ near −3.5 and a small ε₂.", "From 6.22 eV to 6.72 eV, ε₁ is negative for one polarisation and positive for another, and that is the widest of several such stretches. But to count as hyperbolic it has to be larger in size than ε₂ in both, and no such range is 0.05 eV wide. Within that stretch it comes nearest at 6.36 eV, where ε is 0.90 + 7.8i across c and −0.19 + 6.4i along c."]}, "run_times": {"this_property": ["r²SCAN single point with independent-particle optics (4 atoms, 1,000 k-points, 59 bands, k·p interpolation between the k-points): 44 s on 4 vCPUs (AMD EPYC)."]}}